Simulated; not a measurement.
{"formula": "Hf3MoC4", "space_group": "R-3m", "property": "Bader charges", "method": {"name": "r²SCAN, with Bader's analysis of the density", "program": "our DFT code", "known_error": "In our tests on over 100 crystals, our DFT code's and VASP's mean charges of an element differed by 0.01 e in the median, and by about 0.3 e at most, in perchlorates, where our DFT code's match a calculation with all the electrons."}, "notes": ["Sites are numbered by element in the order of the structure's list, and are given only where an element's atoms differ by 0.05 e or more.", "A Bader charge is not an oxidation state: in a salt it's usually smaller, and in an alloy it also counts how the atoms share the space.", "Our own script averages the atoms' charges, and gives any maximum of the density on a bond between two like atoms of a non-metal or metalloid to those atoms.", "Electrons between the atoms, as in an electride, count as an atom's unless the density has a maximum there.", "The values leave out spin–orbit coupling."], "structure": {"cell": {"a": 3.229, "c": 31.555}, "sites": [["Hf", "3a", 0, 0, 0], ["Hf", "6c", 0, 0, 0.2477], ["Mo", "3b", 0, 0, 0.5], ["C", "6c", 0, 0, 0.1281], ["C", "6c", 0, 0, 0.3762]], "relaxed_in": "r²SCAN", "starting_structure": "a calculated one, made by putting other elements into a structure from the Materials Project or the Crystallography Open Database and relaxing it with the learned potential PET-OMat"}, "values": {"mean_charges_e": {"Hf": 2.06, "Mo": 1.48, "C": -1.92}, "charges_of_unlike_sites_e": {"C1": -1.76, "C2": -2.08}, "mean_basin_volumes_Å3": {"Hf": 10.8, "Mo": 11.8, "C": 12.7}}, "ground_state": {"method": "r²SCAN", "program": "our DFT code", "energy_above_hull_meV_per_atom": 64, "magnetic_order": "none"}, "run_times": {"this_property": ["Our DFT code, r²SCAN single point with Bader charges (8 atoms, 1,024 k-points): 29 s on 4 vCPUs (AMD EPYC)."]}}